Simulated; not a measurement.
{"formula": "MnPdTiSe4", "space_group": "Cm", "property": "Bader charges", "method": {"name": "r²SCAN, with Bader's analysis of the density", "program": "our DFT code", "known_error": "In our tests on over 100 crystals, our DFT code's and VASP's mean charges of an element differed by 0.01 e in the median, and by about 0.3 e at most, in perchlorates, where our DFT code's match a calculation with all the electrons."}, "notes": ["Sites are numbered by element in the order of the structure's list, and are given only where an element's atoms differ by 0.05 e or more.", "A Bader charge is not an oxidation state: in a salt it's usually smaller, and in an alloy it also counts how the atoms share the space.", "Our own script averages the atoms' charges, and gives any maximum of the density on a bond between two like atoms of a non-metal or metalloid to those atoms.", "Electrons between the atoms, as in an electride, count as an atom's unless the density has a maximum there.", "The remaining notes are on the crystal's structure and ground state.", "Without a U, r²SCAN can turn an insulating sulfide or selenide with moments into a metal, as r²SCAN did GaV₄S₈ in our tests, though most such metals had no gap in HSE06 either.", "r²SCAN can give a metal moments that are too large, or that the real one lacks, and can choose the wrong order."], "values": {"mean_charges_e": {"Mn": 1.13, "Pd": 0.19, "Ti": 1.67, "Se": -0.75}, "charges_of_unlike_sites_e": {"Se1": -0.79, "Se2": -0.89, "Se3": -0.71, "Se4": -0.6}, "mean_basin_volumes_Å3": {"Mn": 11.7, "Pd": 16.6, "Ti": 9.9, "Se": 25.8}}, "structure": {"cell": {"a": 13.586, "b": 3.652, "c": 6.368, "beta": 116.58}, "sites": [["Mn", "2a", 0, 0, 0], ["Pd", "2a", 0.249, 0, 0.2982], ["Ti", "2a", 0.7408, 0, 0.6876], ["Se", "2a", 0.1069, 0, 0.4636], ["Se", "2a", 0.3529, 0, 0.0149], ["Se", "2a", 0.628, 0, 0.9711], ["Se", "2a", 0.882, 0, 0.5544]], "relaxed_in": "r²SCAN", "starting_structure": "a calculated one from the Open Quantum Materials Database"}, "ground_state": {"method": "r²SCAN", "program": "our DFT code", "energy_above_hull_meV_per_atom": 88, "magnetic_order": "ferrimagnetic"}, "run_times": {"this_property": ["Our DFT code, r²SCAN single point with Bader charges (7 atoms, 768 k-points, spin-polarised): 1.9 min on 16 vCPUs (AMD EPYC)."]}}